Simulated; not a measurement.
{"formula": "Ba3Fe2NpO9", "space_group": "P-3m1", "property": "band gap", "method": {"name": "HSE06, without phonons or spin–orbit coupling", "program": "dft", "known_error": "We have no test on such magnets, and in our tests on four magnetic dioxides of actinides HSE06 missed the measured gap by 0.3 eV on average."}, "notes": ["Whether the gap is direct is judged in the zone of the magnetic cell, which is twice as large as the crystal's primitive cell and folds its bands.", "Excitations within a partly filled d shell can absorb light far below this gap.", "Spin–orbit coupling, which is left out, splits a partly filled f shell, and may change this gap markedly.", "The remaining notes are on the crystal's structure and ground state.", "A partly filled 5f shell has several states in r²SCAN, and a calculation can end in one that is up to 0.1 eV per atom above the lowest, with another gap and another ranking of the magnetic orders.", "The ground state's moments on neptunium are the spins alone, without the orbital moments that spin–orbit coupling brings. The real moments on neptunium, and their order, may be quite different, or they may vanish.", "r²SCAN puts the filled 5f levels of neptunium too high and the empty ones too low, so the real gap may be much wider than r²SCAN's, as it was by 1.5 to 2 eV in our tests of three dioxides.", "r²SCAN+U can choose the wrong magnetic order, or give one to a crystal that really has none."], "caution": "The crystal's structure or ground state is in some doubt; see the notes after the results.", "structure": {"cell": {"a": 5.8, "c": 7.17}, "sites": [["Ba", "1a", 0, 0, 0], ["Ba", "2d", "1/3", "2/3", 0.3185], ["Fe", "2d", "1/3", "2/3", 0.8553], ["Np", "1b", 0, 0, 0.5], ["O", "3e", 0.5, 0, 0], ["O", "6i", 0.1673, 0.8327, 0.6674]], "relaxed_in": "r²SCAN+U (U = 2.5 eV on Fe)", "starting_structure": "a calculated one from the Alexandria database"}, "values": {"band_gap_eV": 3.72, "gap_type": "indirect, but nearly direct", "least_direct_gap_eV": 3.73, "band_gap_with_spin_orbit_eV": null, "sizes_of_the_largest_moments_within_atomic_spheres_μB": {"Fe": 3.93, "Np": 1.17}}, "ground_state": {"method": "r²SCAN+U", "program": "dft", "energy_above_hull_meV_per_atom": 0, "band_gap_eV": 2.39, "band_gap_with_spin_orbit_eV": 2.03, "magnetic_order": "antiferromagnetic"}, "notes_on_the_results": {"notes": ["HSE06 with spin–orbit coupling isn't set up here for magnets. The change that the coupling makes in r²SCAN+U would leave a gap of 3.36 eV, but what it does to this partly filled shell there needn't hold in HSE06.", "The remaining notes are on the crystal's structure and ground state.", "The ground state's band edges weren't searched for again with spin–orbit coupling, so its gap with that may be too wide."]}, "run_times": {"this_property": ["HSE06 single point with band energies, 2 runs (30 atoms, 36 k-points, bands at 3 k-points, spin-polarised): 3.9 to 6.3 min each on 32 vCPUs (Intel Xeon).", "PBEsol+U single point, 2 runs (30 atoms, 9 k-points, spin-polarised): 16 to 20 s each on 4 vCPUs (Intel Xeon).", "PBEsol+U search for the lowest filling of the orbitals (30 atoms, 9 k-points, spin-polarised, light settings): 45 s on 4 vCPUs (Intel Xeon).", "Together these used 5.5 vCPU-hours."]}}